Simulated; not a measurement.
{"formula": "ZnTaO3F", "space_group": "P-1", "property": "elastic stiffness", "method": {"name": "r²SCAN, from the stresses under strains of about 1% with the atoms relaxed, at 0 K", "program": "dft", "known_error": "In our tests of r²SCAN on semiconductors and insulators without moments, the bulk modulus was typically 6% from the measured one (167 crystals), and the shear modulus 4%, mostly too high (57)."}, "notes": ["The constants are the independent ones, in Voigt's notation, with x along a and y in the plane of a and b.", "The first three moduli are a polycrystal's, as Hill's means of Reuss's and Voigt's bounds, and they give the sound speeds and the Debye temperature. The hydrostatic bulk modulus is a single crystal's, in the limit of zero pressure. The minimum conductivity is Cahill's estimate of what vibrations alone would carry in the same solid fully disordered, at high temperature, and isn't the crystal's.", "An elastically stable crystal can still have unstable vibrations.", "The values leave out spin–orbit coupling.", "The remaining notes are on the crystal's structure and ground state.", "In a wide-gap oxide of Ti, V, Nb, Ta, Mo or W, the gap in r²SCAN is typically 0 to 15% below the measured edge of absorption, by our tests."], "caution": "Some of these results are doubtful; see the notes after them.", "structure": {"cell": {"a": 3.788, "b": 6.655, "c": 6.503, "alpha": 69.05, "beta": 88.51, "gamma": 87.3}, "sites": [["Zn", "2i", 0.1253, 0.3488, 0.2076], ["Ta", "2i", 0.2494, 0.1603, 0.7856], ["O", "2i", 0.212, 0.384, 0.9021], ["O", "2i", 0.2431, 0.3097, 0.4955], ["O", "2i", 0.2504, 0.9191, 0.1417], ["F", "2i", 0.2679, 0.8665, 0.739]], "relaxed_in": "r²SCAN", "starting_structure": "a calculated one from the Open Quantum Materials Database"}, "values": {"bulk_modulus_GPa": 73.9, "shear_modulus_GPa": 36.1, "young_modulus_GPa": 93.0, "poisson_ratio": 0.29, "elastically_stable": true, "elastic_constants_GPa": {"C11": 191, "C12": 18.8, "C13": 87.4, "C22": 103, "C23": 89.6, "C33": 262, "C44": 32.0, "C55": 41.3, "C66": 27.1, "C14": 15.5, "C15": 11.6, "C16": -13.3, "C24": 23.3, "C25": 9.6, "C26": -22.8, "C34": 29.5, "C35": 36.3, "C36": -31.3, "C45": -2.2, "C46": -1.2, "C56": 4.1}, "density_g_per_cm3": 6.81, "hydrostatic_bulk_modulus_GPa": 42.4, "bulk_modulus_bounds_GPa": [42.4, 105], "shear_modulus_bounds_GPa": [28.0, 44.1], "universal_anisotropy_index": 4.4, "bulk_over_shear_modulus": 2.05, "young_moduli_along_x_y_z_GPa": [156, 56.8, 130], "linear_compressibilities_along_x_y_z_per_TPa": [6.06, 15.7, 1.87], "longitudinal_sound_speed_km_per_s": 4.23, "transverse_sound_speed_km_per_s": 2.3, "mean_sound_speed_km_per_s": 2.57, "debye_temperature_K": 327, "minimum_lattice_thermal_conductivity_W_per_m_K": 0.9}, "ground_state": {"method": "r²SCAN", "program": "dft", "energy_above_hull_meV_per_atom": 33, "magnetic_order": "none"}, "notes_on_the_results": {"notes": ["The crystal is so anisotropic that its polycrystal's moduli are only a rough guide."]}, "run_times": {"this_property": ["r²SCAN relaxation in a fixed cell for the elastic constants, 13 runs (12 atoms, 128 k-points): from 9 s to 26 s (both of those: 6 steps) on 16 vCPUs (AMD EPYC), summing to 3.6 min."]}}